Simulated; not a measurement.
{"formula": "AgCuCdGeSe4", "space_group": "I-4", "property": "point defect", "of": {"defect": "Ag on Cd's site"}, "method": {"name": "HSE06 supercell at one k-point, with the atoms held where r²SCAN+rVV10 left them after a search in PBEsol, and corrected for its size", "program": "VASP 6.6.1, with our DFT code for the band gap and the permittivities, our DFT code for the step to the valence-band top, and pydefect 0.10.1 for the correction", "known_error": "This sort of defect wasn't checked systematically, but donors' levels deeper than 0.1 eV were 0.3 eV from measured ones on average, and anion vacancies' 0.5 eV. Any check of this hybrid's levels against measurement, here or in the notes, used r²SCAN's step from the supercell's highest filled level to the valence-band top. None was repeated with the hybrid's own step, which is used here. That step is calculated in our DFT code, and is taken to be the same in VASP."}, "notes": ["Where Ag has a partly filled d or f shell, its levels are less sure, since its structures and spins come from semilocal functionals, and a hybrid too can misplace such a shell.", "Only the nearest neighbours are listed, so longer bonds may be left out.", "The remaining notes are on the crystal's structure and ground state.", "r²SCAN+rVV10 puts Cu's and Ag's filled d levels too high, so such a compound's gap is typically 0.6 to 1.1 eV too narrow, and can close."], "caution": "Some of these results are doubtful; see the notes after them.", "values": {"host_band_gap_eV": 0.81, "stable_charges": [0, -1], "transition_levels": [{"charges": "0/-1", "above_valence_band_eV": null, "below_conduction_band_eV": null}]}, "structure": {"cell": {"a": 5.863, "c": 11.303}, "sites": [["Ag", "2a", 0, 0, 0], ["Cu", "2b", 0, 0, 0.5], ["Cd", "2c", 0, 0.5, 0.25], ["Ge", "2d", 0, 0.5, 0.75], ["Se", "8g", 0.2134, 0.2544, 0.6222]], "relaxed_in": "r²SCAN+rVV10", "starting_structure": "a calculated one from the Open Quantum Materials Database"}, "ground_state": {"method": "r²SCAN+rVV10", "program": "our DFT code", "energy_above_hull_meV_per_atom": 13, "magnetic_order": "none"}, "notes_on_the_results": {"notes": ["Charges from +1 to −3 were calculated, in a supercell of 48 atoms whose images lie 10.9 Å apart. There, at one mean-value k-point, away from Γ, VASP relaxed 14 defect structures with PBEsol, and then, with r²SCAN+rVV10, the best at each charge that the defect held. A relaxation stops, often at its first step in the second functional, once it is predicted to gain under 4 meV more in the first or 8 meV in the second, and that gain is counted. One that runs out of steps may have up to 50 meV left. The size correction (after Kumagai and Oba) uses a static permittivity of 11.8 to 12.9 by axis, from our DFT code's perturbation theory with r²SCAN. That functional gives this crystal a direct gap of only 0.16 eV, so the permittivity is a rough one, from a coarse k-mesh that avoids the points of high symmetry.", "VASP then ran HSE06 on two of the defect's structures and on the perfect cell, with the atoms held. Those are the states that were stable in r²SCAN or might become so, with any other spin that lay lowest in PBEsol but that neither of the two could hold, and the hybrid hasn't tested any other charge. The valence-band top is the perfect cell's highest level, moved by HSE06's own step from its k-point to the true top, and the gap of 0.8 eV is HSE06's by our DFT code. The step from the perfect cell's highest filled level to the valence-band top is 0.14 eV, by two HSE06 runs in our DFT code on r²SCAN+rVV10's structures: the perfect supercell at its one k-point, and the crystal's own cell on a k-mesh. Having only one k-point shifts that level, usually downwards through the exact exchange, and counting the step from it cancels that error.", "A carrier is widely spread in the hybrid. In so small a cell its exchange with itself and the size correction then make its level too deep, so that isn't settled. In our tests such acceptors came out 0.15 to 0.35 eV deeper than measured.", "As the Fermi level rises through the gap, the defect's charge goes from 0 to −1. (0/−1) isn't settled, and came out 0.17 eV above the valence-band top and 0.65 eV below the conduction-band bottom. No positive state was found to be stable in the gap.", "Counting from the valence-band top, the study from r²SCAN+rVV10's energies, in the same gap, has (0/−1) shallow, about 0.051 eV from the valence-band top by a hydrogen-like model.", "At a charge of −1, it has 4 Se at 2.63 Å, where Cd had 4 Se at 2.67 Å. At a charge of 0, with one unpaired electron, it has 4 Se at 2.62 Å, where Cd had 4 Se at 2.67 Å.", "At a charge of 0 a carrier has a wide orbital, which in so small a cell gains up to 0.11 eV too much by exchange with itself, so it may be bound that much less."]}, "run_times": {"this_property": ["Our DFT code, r²SCAN single point, 2 runs (8 atoms): 11 s (4×4×4 k-mesh) and 22 s (200 k-points) on 4 vCPUs (AMD EPYC).", "Our DFT code, r²SCAN single point with band energies, 3 runs (8 atoms): from 16 s (128 k-points, bands at 3 k-points) to 35 s (128 k-points, bands at 97 k-points) on 4 vCPUs (AMD EPYC), summing to 67 s.", "Our DFT code, HSE06 single point with band energies, 2 runs (8 atoms, 75 k-points): 71 s (bands at 3 k-points) and 2.5 min (bands at 1 k-point) on 16 vCPUs.", "Our DFT code, HSE06 single point (8 atoms, 75 k-points): 42 s on 16 vCPUs (AMD EPYC).", "Our DFT code, r²SCAN DFPT permittivity and Born charges with their ground state (8 atoms, 4×4×4 k-mesh): 3.6 min on 16 vCPUs (AMD EPYC).", "Our DFT code, r²SCAN DFPT Γ-point phonons with their ground state (8 atoms, 4×4×4 k-mesh): 11 min on 16 vCPUs (AMD EPYC).", "pydefect, finite-size charge corrections, 14 runs: 2 to 3 s each on 4 vCPUs, summing to 31 s.", "Our DFT code, HSE06 single point of the perfect supercell for the step to the valence-band top (48 atoms, 1 k-point): 33 s on 16 vCPUs (Intel Xeon).", "Our DFT code, HSE06 single point with band edges for the step to the valence-band top (8 atoms, 125 k-points): 32 s on 16 vCPUs (Intel Xeon).", "Its runs, timed or not, include those on the perfect crystal, and the semilocal search for the defect's structures."]}}